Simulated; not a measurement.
{"formula": "SnSiTe3", "space_group": "C2/m", "property": "refractive index and optical absorption", "method": {"name": "r²SCAN+rVV10 by independent particles, moved to HSE06's gap, without excitons, local fields, phonons or spin–orbit coupling", "program": "dft", "known_error": "In our tests on 54 crystals with direct gaps over 1.2 eV, it missed the refractive index measured below the gap by 3% on average, while Abbe numbers were about a quarter too high, and absorption near the edge was often only half the measured."}, "notes": ["Local fields would lower the index and the absorption most for light polarised perpendicular to its chains. If p, d or f levels of Te form a band edge, spin–orbit coupling mixes them, which can shrink the spread between polarisations.", "Coordinates of k are in the reciprocal axes of the conventional cell."], "caution": "Some of these results are doubtful; see the notes after them.", "structure": {"cell": {"a": 21.13, "b": 4.124, "c": 7.802, "beta": 96.01}, "sites": [["Sn", "4i", 0.2427, 0, 0.2176], ["Si", "4i", 0.4249, 0, 0.4742], ["Te", "4i", 0.1515, 0, 0.5551], ["Te", "4i", 0.3381, 0, 0.9496], ["Te", "4i", 0.4977, 0, 0.7503]], "relaxed_in": "r²SCAN+rVV10", "starting_structure": "a calculated one from the Alexandria database"}, "values": {"refractive_index_at_long_wavelengths": 3.99, "electronic_permittivity": 16.0, "refractive_index_at_589_nm": 3.39, "refractive_index_at_589_nm_by_polarisation": {"along b": 2.22, "nearly perpendicular to the ab plane": 3.58, "at 4° from a": 4.37}, "birefringence_at_long_wavelengths": 0.705, "birefringence_at_589_nm": 2.143, "abbe_number": null, "onset_of_direct_absorption_at_1_per_μm_eV": 0.65, "onset_above_band_gap_eV": 0.39, "onset_of_direct_absorption_at_10_per_μm_eV": 1.11, "direct_absorption_at_589_nm_per_μm": 22, "efficiency_of_an_ideal_solar_cell_0.5_μm_thick_by_direct_absorption_percent": 3.0}, "ground_state": {"method": "r²SCAN+rVV10", "program": "dft", "energy_above_hull_meV_per_atom": 92, "magnetic_order": "none"}, "notes_on_the_results": {"notes": ["Every transition is moved up by 0.17 eV, which makes the least direct gap 0.65 eV, as in HSE06. The band gap in HSE06 is 0.26 eV, and without phonons nothing is absorbed between the two.", "The transition across r²SCAN+rVV10's least direct gap, at the zone-boundary point k = (0, 0, 0.5), is allowed: its Kane energy 2|p|²/m is 1.71 eV, as a mean over polarisations.", "Some polarisation reaches 1 per μm at 0.65 eV, and at 0.85 eV all of them do, a spread of 0.20 eV. The first polarisation lies at 43° from c and the last at 30° from c, 73° apart.", "Up to 8 eV, the mean ε₂, smoothed by 0.1 eV, has peaks of 12 at 1.4 eV and 15 at 3.4 eV.", "Light of 589 nm lies above the direct gap, so the index there is the real part of a complex one, which we haven't tested and which can change fast with the wavelength. The mean index rises by 0.2241 from 656 to 486 nm, for an Abbe number of 10.7, which doesn't count, since the crystal absorbs at or near those wavelengths.", "The mean indices, the absorption, its onsets and the efficiency are from n and k averaged over the three principal polarisations, whose permittivities are the eigenvalues of the complex tensor. The electronic permittivity is the mean of those eigenvalues in the static limit, and so needn't be the mean index squared. At 589 nm the three polarisations have indices of 2.22, 3.67 and 4.29, and coefficients 4πk/λ of 33, 15 and 18 per μm. The principal polarisations aren't all linear here, so their indices differ from those of linear ones, which give the birefringence. The onsets that are given for single polarisations are for linear ones, which needn't be these. Where the polarisations differ much, a real film or powder can be far from their mean, depending on its grains' size and orientation.", "Sunlight (AM1.5G) offers 69.0 mA/cm² above the band gap of 0.26 eV, of which a film 500 nm thick on a mirror, with no reflection at its front, absorbs 60.7 by direct transitions. With only the radiative loss of a perfect absorber with that gap, a film's efficiency would be 3.0%.", "Spin–orbit coupling, which is left out, narrows the least direct gap by 0.05 eV, and may move the onsets by as much.", "The onsets share the error of HSE06's gap. In our tests on 27 semiconductors to which it gave under 1 eV, HSE06 missed the measured gap by 0.2 eV on average.", "The remaining notes are on the crystal's structure and ground state.", "The crystal lies 92 meV per atom above another structure of this formula, one from OQMD in space group P-31m.", "In r²SCAN+rVV10, a gap as narrow as this crystal's is often half the real one, or less."]}, "run_times": {"this_property": ["HSE06 single point with band energies, 2 runs (10 atoms, 64 k-points): 27 s (bands at 4 k-points) and 29 s (bands at 5 k-points) on 16 vCPUs (AMD EPYC).", "r²SCAN+rVV10 single point with independent-particle optics (10 atoms, 135 k-points, 125 bands, k·p interpolation between the k-points): 28 s on 16 vCPUs (AMD EPYC).", "r²SCAN+rVV10 single point with independent-particle optics (10 atoms, 135 k-points, 1 k-point for the optics, 14 empty bands): 16 s on 16 vCPUs (AMD EPYC).", "Together these used 27 vCPU-minutes."]}}